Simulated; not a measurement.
{"formula": "Sc2Ir5Sn", "space_group": "Pbam", "property": "optical response and colour of a metal", "method": {"name": "r²SCAN", "program": "dft", "known_error": "In our tests on 21 metals, its reflectance near 633 nm missed the measured one by 4 percentage points in the median, but by 19 to 28 in copper, TiN and AuAl₂, and in an earlier test by 38 in VN."}, "notes": ["The spectrum is that of independent particles, without local fields or spin–orbit coupling. The free electrons' damping isn't calculated, but taken as 0.1 eV. The transitions between bands are smeared by 0.1 eV, and their lifetimes, which would smooth peaks and dips, are left out.", "A reflectance is a flat surface's at normal incidence, and the colour is that of its mirror reflection in daylight. They and ε are means over polarisations. The film is free-standing and has that mean ε, and the sunlight is AM1.5G. The sphere is far smaller than the wavelength, and a value for a range is a mean over photon energy. The dip is the lowest clear local minimum from 390 to 750 nm, and its place is only rough.", "The lowest plasmon is taken as the first energy at which ε₁ rises through zero with an ε₂ under 2, or under 5 if that zero is sharp. The strongest peak of energy loss can lie far higher. Over 8 eV ε₁ often grazes zero, so the plasmon can be many eV wide, and another zero could have counted. Its energy hasn't been tested against measurement."], "values": {"unscreened_plasma_energy_of_free_electrons_eV": 2.92, "least_unscreened_plasma_energy_over_polarisations_eV": 2.4, "polarisation_of_plasmon_and_onset": "along c", "lowest_plasmon_eV": 13.31, "interband_onset_eV": null, "reflectance_percent": {"450 nm": 59, "550 nm": 56, "633 nm": 53, "650 nm": 52}, "permittivity_at_633_nm": {"ε1": 15, "ε2": 26}, "dip_in_reflectance": {"wavelength_nm": 700, "reflectance_percent": 51}, "interband_ε2": {"0.5 eV": 58, "0.75 eV": 51, "1 eV": 40, "1.25 eV": 29, "1.5 eV": 28, "2 eV": 27, "3 eV": 23, "5 eV": 10}, "colour_CIELAB": {"L*": 80, "a*": -2, "b*": -3, "C*": 3}, "sunlight_absorbed_by_an_opaque_piece_percent": 43, "daylight_through_a_10_nm_film_percent": 14, "width_of_hyperbolic_range_eV": 0.0, "absorption_of_a_small_sphere_in_water_um2_per_um3": {"400 to 700 nm": 8.2, "700 to 1350 nm": 4.1}, "mean_interband_ε2_from_800_to_2500_nm": 40}, "structure": {"cell": {"a": 5.548, "b": 11.105, "c": 4.094}, "sites": [["Sc", "4g", 0.2062, 0.1372, 0], ["Ir", "2b", 0, 0, 0.5], ["Ir", "4g", 0.2199, 0.3801, 0], ["Ir", "4h", 0.0376, 0.7564, 0.5], ["Sn", "2d", 0, 0.5, 0.5]], "relaxed_in": "r²SCAN", "starting_structure": "a guess, made by putting other elements into another crystal's structure, and relaxing or resizing it with learned potentials"}, "ground_state": {"method": "r²SCAN", "program": "dft", "energy_above_hull_meV_per_atom": 0, "magnetic_order": "none"}, "notes_on_the_results": {"notes": ["The free electrons' plasma energy is 2.92 eV (2.9 along a, 2.4 along b and 3.4 along c). The plasmon is given for light polarised along c, where the crystal conducts best. That polarisation's ε₁ first rises through zero at 0.50 eV, but with an ε₂ of 54 that is too damped to count as a plasmon. The lowest zero that is sharp, or has little loss, is the plasmon at 13.31 eV.", "Up to 8 eV, the mean ε₂ of the transitions between bands has a local peak of 32 at 2.4 eV. For light polarised along c, the ε₂ of the transitions between bands is already over 1 at 0.3 eV, the lowest energy that is looked at, so no onset is given. A clear window, in which it stays under 1 just above the plasmon, is looked for only where the plasmon lies under 5 eV.", "At 633 nm, depending on the polarisation, it reflects 55% along a, 54% along b and 51% along c, a contrast of 4 points.", "The absorption of a small sphere of it in water has no strong, clear peak between 0.5 and 5 eV, but rises to 52 μm² per μm³ by 5 eV. The sphere's plasmon needs ε₁ near −3.5 and a small ε₂.", "From 2.64 eV to 3.48 eV, ε₁ is negative for one polarisation and positive for another, and that is the widest of several such stretches. But to count as hyperbolic it has to be larger in size than ε₂ in both, and no such range is 0.05 eV wide. Within that stretch it comes nearest at 2.96 eV, where ε is −6.4 + 24i along a, −5.2 + 26i along b and 6.1 + 23i along c."]}, "run_times": {"this_property": ["r²SCAN single point with independent-particle optics (16 atoms, 240 k-points, 120-point k-mesh for the optics, 268 bands, k·p interpolation between the k-points): 3.9 min on 4 vCPUs (AMD EPYC)."]}}